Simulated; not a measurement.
{"formula": "FePO4·H2O", "space_group": "C2/c", "property": "dielectric response", "method": {"name": "r²SCAN+U (U = 2.5 eV on Fe) finite displacements for the vibrations and the Born charges, by forces and Berry phases, and HSE06 perturbation theory for the electronic permittivity, at 0 K, in its magnetic order", "program": "dft", "known_error": "In our tests of this method on magnetic insulators in which HSE06 gave a value, most of them with a U, the electronic permittivity was typically 5% from the measured one (12 crystals, whose mean errors reached 10%), and the static one typically 7% (15, many measured at room temperature, whose mean errors reached 21%), but no tested crystal was molecular or hydrogen-bonded."}, "notes": ["Perturbation theory here doesn't take r²SCAN with spin, so the electronic permittivity is HSE06's, on the same structure.", "Harmonic stretches of bonds to H lie several per cent above the real ones.", "Any group that turns in the real crystal, and would add to the static permittivity, is held here in one orientation.", "The indices and the reflectance, at normal incidence, hold well below the gap and above the vibrations, and the polarisability is by Clausius and Mossotti's relation. A single permittivity is a mean over directions, and the single index and the reflectance follow from the mean electronic permittivity. The principal indices are listed lowest first, and the birefringence is their spread.", "Tensors have x along a and y in the plane of a and b, and a Born tensor is that of the atom at its site's listed position, with a row for each direction of the field. An element's sites are numbered in the structure's order.", "The listed frequencies are harmonic, at Γ and transverse, with each degenerate set given once. Stability away from Γ wasn't calculated.", "The remaining notes are on the crystal's structure and ground state.", "In our tests on oxides, the gap in r²SCAN with a U missed measured ones by 0.5 eV on average, and was about as often too wide as too narrow.", "r²SCAN+U can choose the wrong magnetic order, or give one to a crystal that really has none."], "structure": {"cell": {"a": 6.66, "b": 7.822, "c": 7.408, "beta": 114.51}, "sites": [["Fe", "4c", 0.25, 0.25, 0], ["H", "8f", 0.0928, 0.0395, 0.7034], ["P", "4e", 0, 0.42, 0.25], ["O", "4e", 0, 0.8857, 0.25], ["O", "8f", 0.0281, 0.3091, 0.0924], ["O", "8f", 0.2075, 0.4657, 0.8458]], "relaxed_in": "r²SCAN+U (U = 2.5 eV on Fe)", "starting_structure": "a calculated one from the Materials Project"}, "values": {"static_permittivity": 9.7, "electronic_permittivity": 3.27, "ionic_permittivity": 6.42, "refractive_index": 1.81, "principal_refractive_indices": [1.697, 1.8, 1.921], "birefringence": 0.224, "reflectance_below_the_gap": 0.083, "electronic_polarisability_Å3_per_formula_unit": 9.03, "static_permittivity_tensor": [[11.4, 0, -0.52], [0, 8.52, 0], [-0.52, 0, 9.14]], "electronic_permittivity_tensor": [[3.49, 0, -0.35], [0, 3.24, 0], [-0.35, 0, 3.09]], "born_charges_e": [{"site": "Fe", "mean": 3.8, "tensor": [[3.93, -0.5, -0.12], [-0.8, 3.89, -0.21], [-0.91, -0.18, 3.59]]}, {"site": "H", "mean": 0.79, "tensor": [[1.38, -0.55, -0.29], [-0.61, 0.58, 0.19], [-0.27, 0.13, 0.4]]}, {"site": "P", "mean": 4.27, "tensor": [[4.32, 0, -1.44], [0, 4.25, 0], [0.26, 0, 4.23]]}, {"site": "O1", "mean": -1.51, "tensor": [[-1.88, 0, -0.02], [0, -1.17, 0], [-0.11, 0, -1.47]]}, {"site": "O2", "mean": -2.06, "tensor": [[-2.52, 0.8, 1.18], [0.84, -1.73, -0.72], [0.92, -0.63, -1.92]]}, {"site": "O3", "mean": -2.01, "tensor": [[-2.05, 0.29, -0.1], [0.27, -2.33, 0.85], [-0.27, 0.89, -1.65]]}], "infrared_active_frequencies_cm-1": [126, 129, 164, 194, 218, 275, 277, 290, 331, 343, 349, 354, 393, 523, 567, 586, 589, 829, 960, 961, 1032, 1036, 1076, 1090, 1587, 2858, 2917], "permittivity_that_each_adds": [0.15, 0.04, 1.11, 0.15, 0.22, 0.39, 0.83, 0.37, 0.02, 0.0, 0.31, 1.28, 0.0, 0.13, 0.12, 0.01, 0.22, 0.1, 0.29, 0.16, 0.09, 0.26, 0.0, 0.04, 0.0, 0.1, 0.03], "other_optical_frequencies_cm-1": [92, 141, 173, 238, 261, 286, 300, 303, 378, 389, 484, 574, 575, 587, 827, 964, 989, 1029, 1077, 1108, 1140, 1573, 2868, 2901], "highest_polar_longitudinal_frequency_cm-1": 2978}, "ground_state": {"method": "r²SCAN+U", "program": "dft", "energy_above_hull_meV_per_atom": 0, "magnetic_order": "antiferromagnetic"}, "notes_on_the_results": {"notes": ["Of the 6.42 that the ions add to the mean permittivity, 1.28 comes from the vibration at 354 cm⁻¹ (kinetic energy 57% O and 35% Fe), 1.11 from that at 164 cm⁻¹ (55% Fe and 38% O) and 0.83 from that at 277 cm⁻¹ (57% Fe and 42% O). The lowest vibration that adds 0.1 or more is at 126 cm⁻¹ (68% O and 29% Fe), and adds 0.15. The polar vibrations' mean frequency, weighted by what each adds and taken over inverse squares, is 258 cm⁻¹.", "The lowest optical vibration's kinetic energy is 86% O and 12% P, and the highest one's 96% H.", "The structure's symmetry forbids piezoelectricity.", "For comparison, the crystal was relaxed again and calculated wholly in PBEsol, with a U of 3.5 eV on Fe. Its volume there is 0.4% smaller. Its gap on the k-mesh is then 1.80 eV. That gives a mean electronic permittivity of 4.02 and a static one of 11.3, with the lowest vibration at 95 cm⁻¹. That relaxation, and any run in PBEsol with phonons or Berry phases, count in this record's times, but not in its values."]}, "run_times": {"this_property": ["r²SCAN+U finite-difference Γ-point phonons with their ground state (36 atoms, 48 k-points, spin-polarised): 4.9 min on 16 vCPUs (AMD EPYC).", "r²SCAN+U single point with Berry-phase polarisation, 28 runs (36 atoms, 80 k-points, spin-polarised): 20 to 48 s each on 16 vCPUs (AMD EPYC), summing to 18 min.", "HSE06 single point (36 atoms, 16 k-points, spin-polarised): 43 s on 16 vCPUs (AMD EPYC).", "HSE06 DFPT permittivity and Born charges with their ground state (36 atoms, 16 k-points, further k-points of its own for the field's response, spin-polarised): 4.6 min on 32 vCPUs (AMD EPYC).", "PBEsol+U single point, 2 runs (36 atoms, spin-polarised): 9 s (36 k-points) and 16 s (120 k-points) on 16 vCPUs (AMD EPYC).", "PBEsol+U relaxation (36 atoms, 36 k-points, spin-polarised, 8 steps): 18 s on 16 vCPUs (AMD EPYC).", "PBEsol+U single point with band energies, 3 runs (36 atoms, 120 k-points, spin-polarised): from 17 s (bands at 17 k-points) to 40 s (bands at 89 k-points) on 16 vCPUs (AMD EPYC), summing to 76 s.", "PBEsol+U DFPT Γ-point phonons, permittivity and Born charges with their ground state (36 atoms, 48 k-points, further k-points of its own for the field's response, spin-polarised): 3.5 min on 16 vCPUs (AMD EPYC).", "Together these used 10 vCPU-hours."]}}